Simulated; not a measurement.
{"formula": "C25H30Cl2FeN6O8", "space_group": "P1", "property": "Bader charges", "method": {"name": "r²SCAN+rVV10, with Bader's analysis of the density", "program": "our DFT code", "known_error": "In our tests on over 100 crystals, our DFT code's and VASP's mean charges of an element differed by 0.01 e in the median, and by about 0.3 e at most, in perchlorates, where our DFT code's match a calculation with all the electrons."}, "notes": ["Sites are numbered by element in the order of the structure's list, and are given only where an element's atoms differ by 0.05 e or more.", "A Bader charge is not an oxidation state: in a salt it's usually smaller, and in an alloy it also counts how the atoms share the space.", "Our own script averages the atoms' charges, and gives any maximum of the density on a bond between two like atoms of a non-metal or metalloid to those atoms.", "The remaining notes are on the crystal's structure and ground state.", "In a crystal of molecules, the gap in r²SCAN+rVV10 was typically 35 to 45% narrower than by G₀W₀ in our tests."], "values": {"mean_charges_e": {"N": -1.28, "H": 0.08, "Fe": 1.32, "C": 0.23, "O": -1.06, "Cl": 3.29}, "charges_of_unlike_sites_e": {"N1": -1.3, "N2": -1.03, "N3": -1.31, "N4": -1.38, "N5": -1.38, "N6": -1.3, "H1": 0.12, "H2": 0.05, "H3": 0.05, "H4": 0.06, "H5": 0.04, "H6": 0.1, "H7": 0.08, "H8": 0.11, "H9": 0.02, "H10": 0.09, "H11": 0.02, "H12": 0.1, "H13": 0.06, "H14": 0.12, "H15": 0.1, "H16": 0.07, "H17": 0.07, "H18": 0.13, "H19": 0.06, "H20": 0.14, "H21": 0.02, "H22": 0.07, "H23": 0.05, "H24": 0.07, "H25": 0.13, "H26": 0.1, "H27": 0.11, "H28": 0.1, "H29": 0.08, "H30": 0.1, "C1": 0.5, "C2": 0.31, "C3": 0.49, "C4": 0.01, "C5": -0.01, "C6": 0.49, "C7": 0.0, "C8": -0.03, "C9": 0.26, "C10": 0.5, "C11": 0.03, "C12": 0.0, "C13": -0.01, "C14": -0.03, "C15": 0.08, "C16": 0.98, "C17": 0.06, "C18": -0.02, "C19": 0.97, "C20": 0.0, "C21": -0.04, "C22": 0.5, "C23": -0.01, "C24": 0.48, "C25": 0.29}, "mean_basin_volumes_Å3": {"N": 12.5, "H": 6.3, "Fe": 7.8, "C": 9.8, "O": 17.2, "Cl": 5.4}}, "structure": {"cell": {"a": 8.282, "b": 9.682, "c": 10.442, "alpha": 63.26, "beta": 67.95, "gamma": 86.24}, "sites": [["N", "1a", 0, 0, 0], ["N", "1a", 0.0134, 0.2925, 0.8122], ["N", "1a", 0.0956, 0.2364, 0.0533], ["N", "1a", 0.6904, 0.1061, 0.0212], ["N", "1a", 0.776, 0.0435, 0.2565], ["N", "1a", 0.8076, 0.3653, 0.0307], ["H", "1a", 0.0126, 0.1279, 0.2929], ["H", "1a", 0.0524, 0.4979, 0.1867], ["H", "1a", 0.0474, 0.587, 0.3033], ["H", "1a", 0.1184, 0.2325, 0.6254], ["H", "1a", 0.1653, 0.1481, 0.4339], ["H", "1a", 0.1883, 0.9527, 0.6781], ["H", "1a", 0.2175, 0.6946, 0.8725], ["H", "1a", 0.2304, 0.4723, 0.6839], ["H", "1a", 0.2489, 0.5793, 0.1678], ["H", "1a", 0.2875, 0.2833, 0.7267], ["H", "1a", 0.274, 0.3382, 0.3503], ["H", "1a", 0.3039, 0.0262, 0.0748], ["H", "1a", 0.3972, 0.1851, 0.3402], ["H", "1a", 0.4401, -0.0105, 0.9166], ["H", "1a", 0.399, 0.8514, 0.1141], ["H", "1a", 0.4633, 0.4819, 0.7937], ["H", "1a", 0.4987, 0.4281, 0.0383], ["H", "1a", 0.4793, 0.8103, 0.5686], ["H", "1a", 0.5054, 0.5245, 0.3424], ["H", "1a", 0.6299, 0.8758, 0.6216], ["H", "1a", 0.6328, 0.7088, 0.2279], ["H", "1a", 0.6813, 0.7295, 0.5582], ["H", "1a", 0.7195, 0.5423, 0.3328], ["H", "1a", 0.7206, 0.7857, 0.9521], ["H", "1a", 0.7227, 0.3082, 0.2633], ["H", "1a", 0.795, 0.3715, 0.7591], ["H", "1a", 0.8446, 0.7184, 0.7338], ["H", "1a", 0.8927, 0.1702, 0.7423], ["H", "1a", 0.9812, 0.5147, 0.6475], ["H", "1a", 0.974, 0.844, 0.2231], ["Fe", "1a", 0.8894, 0.1687, 0.0403], ["C", "1a", 0.0199, 0.862, 0.1043], ["C", "1a", 0.0207, 0.1853, 0.7447], ["C", "1a", 0.0587, 0.0314, 0.8491], ["C", "1a", 0.0964, 0.7472, 0.0651], ["C", "1a", 0.1111, 0.5948, 0.1878], ["C", "1a", 0.1159, 0.2058, 0.1851], ["C", "1a", 0.1409, 0.9247, 0.7998], ["C", "1a", 0.158, 0.781, 0.9088], ["C", "1a", 0.1965, 0.3514, 0.7741], ["C", "1a", 0.22, 0.3332, 0.9153], ["C", "1a", 0.2604, 0.2694, 0.1861], ["C", "1a", 0.275, 0.2327, 0.3362], ["C", "1a", 0.3663, 0.4043, 0.9068], ["C", "1a", 0.3864, 0.3723, 0.0427], ["C", "1a", 0.4199, 0.975, 0.0315], ["C", "1a", 0.5704, 0.0491, 0.0241], ["C", "1a", 0.6177, 0.8352, 0.5433], ["C", "1a", 0.6381, 0.5844, 0.2644], ["C", "1a", 0.7033, 0.9531, 0.3848], ["C", "1a", 0.7081, 0.5517, 0.1275], ["C", "1a", 0.7424, 0.6663, 0.9758], ["C", "1a", 0.7444, 0.4019, 0.1485], ["C", "1a", 0.8103, 0.6294, 0.8529], ["C", "1a", 0.841, 0.4775, 0.8838], ["C", "1a", 0.9067, 0.4211, 0.7633], ["O", "1a", 0.0432, 0.8442, 0.4562], ["O", "1a", 0.2036, 0.7247, 0.6162], ["O", "1a", 0.2349, 0.6632, 0.4132], ["O", "1a", 0.352, 0.9114, 0.354], ["O", "1a", 0.537, 0.1732, 0.5438], ["O", "1a", 0.6068, 0.2774, 0.6856], ["O", "1a", 0.7035, 0.0386, 0.6948], ["O", "1a", 0.831, 0.275, 0.4641], ["Cl", "1a", 0.2089, 0.7867, 0.4589], ["Cl", "1a", 0.6698, 0.1916, 0.5961]], "relaxed_in": "r²SCAN+rVV10", "starting_structure": "a measured one from the Crystallography Open Database"}, "ground_state": {"method": "r²SCAN+rVV10", "program": "our DFT code", "energy_above_hull_meV_per_atom": 431, "magnetic_order": "none"}, "notes_on_the_results": {"notes": ["The basins leave out 3% of the cell, where the density is under 0.001 electrons per bohr³.", "The remaining notes are on the crystal's structure and ground state.", "Its volume ends 8% smaller than in the measured structure from which it began. The calculation leaves out thermal and zero-point expansion."]}, "run_times": {"this_property": ["Our DFT code, r²SCAN+rVV10 single point with Bader charges (72 atoms, 64 k-points): 1.8 min on 16 vCPUs (Intel Xeon)."]}}